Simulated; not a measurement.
{"film": "amorphous In–Ga–Zn oxide (In:Ga:Zn = 4:2:3)", "defect": "an oxygen vacancy", "method": "Plane-wave PAW DFT in VASP 6.6.1, with the potentials In_d, Ga_d_GW, Zn, O and H, at 450 eV, in a periodic amorphous cell of about 72 metal atoms, made self-consistent at the one k-point (¼, ¼, ¼). Each run begins with a rough one in PBEsol, which in a charged cell gives a BRMIX warning, as it starts from neutral atoms. Every run is a single point at a structure that r²SCAN relaxed in our DFT code, in a cell that a learned potential had quenched. A defect's structure is a minimum from a search about one site. It needn't be the lowest there, nor its charge the stable one. The cell has one defect for about 100 O, and a uniform background cancels any charge. Its O are matched to the perfect film's by the least movement, which also names any vacant site, and a distance from the defect is from the nearest of that site and its H. r²SCAN and LAK are meta-GGAs, and HSE06 is a screened hybrid. A hyperfine coupling, as ESR or ENDOR sees it, is between the cell's one unpaired electron and a nucleus, with the atoms at rest, scalar relativity and no spin–orbit coupling. It has an isotropic (Fermi contact) part and a dipolar one, and its principal values include both. The core's polarisation is included for O, and left out for the metals. The nuclear g-factors are 5.586 for ¹H, −0.758 for ¹⁷O, 1.231 for ¹¹⁵In, 1.344 for ⁶⁹Ga and 0.350 for ⁶⁷Zn, from PySCF's table. An atom's spin is that within its own sphere, so the atoms' spins add up to less than one, and H's small sphere holds only about 37% of a neutral H atom's. The spread is the share of the atoms over which the spin lies, by the participation ratio of their spins' sizes. The pattern's standard deviation is that in field of all the ESR lines together, resolved splittings included, from the couplings of all the cell's In, Ga and H, taken as those isotopes, over all directions, at a g of 2 and in a much greater field. It isn't one line's width, and where one nucleus gives most of it, ESR may see separate lines. In, Ga and Zn count as bonded to O within 2.65, 2.35 and 2.5 Å, and to H within 2.45, 2.2 and 2.25, and H to O within 1.3.", "film's_making": "The film is modelled by 6 cubic, periodic and stoichiometric cells of 168 atoms, with no surface and no hydrogen of their own. A learned potential cooled each from a melt, at 10 K/ps from 1,900 to 700 K, at no pressure. 2 more of this film's cells were dropped for beginning to crystallise. r²SCAN relaxed the cells to zero pressure, though a cube keeps a shear stress of about 1 GPa, and aged them: it put a vacancy (neutral, and +2) or a proton at each O, or a hydride beside each metal atom, relaxed, undid that and relaxed again, and kept any form that was over 0.04 eV lower with no O–O or metal–metal bond. A wider search can still find lower ones. A sputtered or ALD film isn't made so, and its structure may differ.", "known_errors": "Such a form is almost never the stable one, and many sites have none. Of about 2,100, 99% lay over the mean of the two neighbouring charges in HSE06, and a neutral H atom by 1.7 to 3.2 eV. In eight small radicals in r²SCAN, each element's largest principal values were on average within 3% of those of PySCF with all electrons. In another, whose spin lies in a p orbital of O, r²SCAN's isotropic part there was 50% too large, and HSE06's 4%. At a Zn with spin in its d shell, the core's term that is left out can exceed the isotropic coupling. In six defects' cells in r²SCAN, four k-points moved the largest isotropic coupling by at most 3%, though in three the gap closed, so a larger cell, which wasn't tried, might not hold the electron so. LAK's and HSE06's values are at r²SCAN's structure, and would differ at their own. No second code has repeated a film.", "lab_check": "Against the largest principal values at ten nuclei, of interstitial Zn in ZnSe, H in CaF₂, muonium in MgO and the radicals ZnH, GaO and InO, HSE06's median miss was 5%, with eight within 30%, which passes our bars of 15% and three quarters. r²SCAN's was 5%, and LAK's 6%. But the only Ga and In among them, in GaO and InO, were 46 and 68% too small in HSE06, 30 and 44% in r²SCAN, and 10 and 12% in LAK. We found no measured coupling of a vacancy, or in a film.", "series": "Hyperfine couplings: oxygen vacancies in amorphous In–Ga–Zn oxide (In:Ga:Zn = 4:2:3)", "cell": {"name": "cell 1, site 120", "atoms_with_no_defect": "In32 Ga16 Zn24 O96", "side_Å": 12.83, "film's_density_g/cm³": 6.04}, "charge": "+1", "metals_about_the_vacant_site_in_the_perfect_film": "InGaZn", "atoms_within_4_Å_of_the_defect_or_described_below,_by_their_numbers_in_this_cell,_xyz_in_Å": "the vacant site: 0.00 0.00 0.00; Ga 44: -0.62 -1.55 -0.17; Zn 57: -0.20 1.28 1.39; In 26: 0.06 1.20 -1.74; O 119: 0.99 2.09 -0.06; O 89: 0.68 -2.23 -1.24; O 108: 0.16 -0.08 2.70; O 93: 2.36 0.19 -1.54; O 82: -1.80 2.01 -1.03; O 135: -0.44 -2.53 1.46; O 106: -0.62 -0.30 -2.96; O 163: -2.75 0.24 1.43; In 0: 2.95 1.21 0.27; Ga 45: -3.14 1.08 -0.20; O 123: -2.11 -2.46 -0.80; In 13: 2.65 -1.92 -0.77; O 79: -1.30 2.71 1.92; O 139: 3.34 -0.75 1.02; In 30: 2.32 -0.22 3.02; Ga 39: -0.76 -1.88 3.35; O 116: -3.66 -0.15 -1.49; In 7: 0.36 -2.63 -3.28; Ga 37: -2.31 -3.82 -2.11", "electrons": "one more than O²⁻, OH⁻, H⁻ and H₂ need", "spin's_spread": {"r²SCAN": 0.04, "LAK": 0.039, "HSE06": 0.035}, "atom_with_the_most_spin_in_its_sphere": {"r²SCAN": "Ga 44", "LAK": "Ga 44", "HSE06": "Ga 44"}, "nuclei,_which_are_any_H_and_the_atoms_with_the_most_spin_or_contact_density": [{"nucleus": "⁶⁹Ga of atom 44", "neighbours": "O at 1.81, 1.86 and 1.92 Å; nearest metal In at 2.92 Å", "from_the_defect_Å": 1.68, "in_the_perfect_film": "O at 1.80, 1.81, 1.84 and 1.92 Å; nearest metal In at 2.92 Å", "moved_from_there_Å": 0.28, "spin_in_s,_p_and_d": {"r²SCAN": "0.114 0.113 0.003", "LAK": "0.119 0.114 0.001", "HSE06": "0.118 0.116 0.005"}, "isotropic_coupling_MHz": {"r²SCAN": 2199, "LAK": 2317, "HSE06": 2243}, "principal_values_MHz": {"r²SCAN": [2129, 2129, 2340], "LAK": [2241, 2242, 2470], "HSE06": [2169, 2170, 2390]}}, {"nucleus": "¹⁷O of atom 89", "neighbours_(and_how_many_O_each_metal_has)": "Ga at 1.81 Å (3 O), In at 2.05 Å (6 O), In at 2.11 Å (5 O)", "from_the_defect_Å": 2.64, "in_the_perfect_film": "Ga at 1.81 Å (4 O), In at 2.07 Å (5 O), In at 2.08 Å (4 O)", "moved_from_there_Å": 0.33, "spin_in_s,_p_and_d": {"r²SCAN": "0.005 0.071 0.000", "LAK": "0.005 0.074 0.000", "HSE06": "0.005 0.069 0.000"}, "isotropic_coupling_MHz": {"r²SCAN": -40.8, "LAK": -43.2, "HSE06": -40.7}, "principal_values_MHz": {"r²SCAN": [-26.2, -26.8, -69.2], "LAK": [-29.0, -29.7, -71.0], "HSE06": [-26.2, -26.9, -69.0]}}, {"nucleus": "¹⁷O of atom 135", "neighbours_(and_how_many_O_each_metal_has)": "Ga at 1.92 Å (3 O), Ga at 2.02 Å (5 O), In at 2.19 Å (6 O), In at 2.22 Å (6 O)", "from_the_defect_Å": 2.96, "in_the_perfect_film": "Ga at 1.92 Å (4 O), Ga at 2.14 Å (5 O), In at 2.15 Å (6 O), In at 2.18 Å (6 O)", "moved_from_there_Å": 0.06, "spin_in_s,_p_and_d": {"r²SCAN": "0.004 0.033 0.000", "LAK": "0.004 0.036 0.000", "HSE06": "0.004 0.032 0.000"}, "isotropic_coupling_MHz": {"r²SCAN": -32.9, "LAK": -34.0, "HSE06": -33.4}, "principal_values_MHz": {"r²SCAN": [-26.1, -26.2, -46.6], "LAK": [-27.0, -27.2, -47.9], "HSE06": [-26.4, -26.7, -47.0]}}, {"nucleus": "¹¹⁵In of atom 26", "neighbours": "O at 2.05, 2.12, 2.14, 2.18 and 2.53 Å; nearest metal Zn at 3.13 Å", "from_the_defect_Å": 2.11, "in_the_perfect_film": "O at 2.05, 2.07, 2.11, 2.14 and 2.25 Å; nearest metal Zn at 3.17 Å", "moved_from_there_Å": 0.26, "spin_in_s,_p_and_d": {"r²SCAN": "0.001 0.005 0.008", "LAK": "-0.001 0.004 0.009", "HSE06": "0.002 0.006 0.009"}, "isotropic_coupling_MHz": {"r²SCAN": 36.5, "LAK": -10.6, "HSE06": 60.0}, "principal_values_MHz": {"r²SCAN": [22.5, 25.5, 61.5], "LAK": [16.2, -22.8, -25.3], "HSE06": [44.2, 46.4, 89.3]}}, {"nucleus": "⁶⁹Ga of atom 37", "neighbours": "O at 1.90, 1.91, 1.92, 1.95 and 2.12 Å; nearest metal In at 3.16 Å", "from_the_defect_Å": 4.94, "in_the_perfect_film": "O at 1.89, 1.90, 1.92, 1.95 and 2.14 Å; nearest metal Ga at 3.19 Å", "moved_from_there_Å": 0.06, "spin_in_s,_p_and_d": {"r²SCAN": "0.002 0.002 0.001", "LAK": "0.002 0.002 0.001", "HSE06": "0.002 0.002 0.001"}, "isotropic_coupling_MHz": {"r²SCAN": 45.8, "LAK": 42.4, "HSE06": 42.5}, "principal_values_MHz": {"r²SCAN": [44.2, 44.6, 48.8], "LAK": [40.6, 41.0, 45.8], "HSE06": [40.9, 41.2, 45.5]}}, {"nucleus": "¹¹⁵In of atom 7", "neighbours": "O at 2.05, 2.11, 2.11, 2.19 and 2.55 Å; nearest metal Zn at 3.05 Å", "from_the_defect_Å": 4.22, "in_the_perfect_film": "O at 2.03, 2.08, 2.08 and 2.11 Å; nearest metal Zn at 3.13 Å", "moved_from_there_Å": 0.21, "spin_in_s,_p_and_d": {"r²SCAN": "0.002 0.000 0.000", "LAK": "0.001 0.000 0.000", "HSE06": "0.002 0.000 0.000"}, "isotropic_coupling_MHz": {"r²SCAN": 48.2, "LAK": 34.0, "HSE06": 43.7}, "principal_values_MHz": {"r²SCAN": [46.7, 47.4, 50.6], "LAK": [32.3, 33.2, 36.6], "HSE06": [42.2, 42.7, 46.2]}}], "ESR_pattern's_standard_deviation_mT": {"whole": {"r²SCAN": 88.5, "LAK": 93.0, "HSE06": 90.3}, "without_the_nucleus_that_adds_most": {"r²SCAN": 10.2, "LAK": 7.5, "HSE06": 10.7}}, "run_times": ["r²SCAN single point with spin, and hyperfine couplings, in VASP (167 atoms): 1,437 s on 16 vCPUs (Intel Xeon).", "LAK single point with spin, and hyperfine couplings, in VASP (167 atoms): 2,256 s on 16 vCPUs (Intel Xeon).", "HSE06 single point with spin, and hyperfine couplings, in VASP (167 atoms): 4,385 s on 32 vCPUs (AMD EPYC)."]}